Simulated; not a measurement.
{"property": "capture of carriers at a defect's level", "host": "diamond", "formula": "C", "space_group": "Fd-3m", "defect": "Al on a site of C next to Al on a site of C", "symbol": "Al_C–Al_C", "level": "(+1/0)", "series": ["Capture at the levels of Al_C–Al_C in diamond", "Capture at the (+1/0) level of Al_C in diamond, alone and with a neighbouring defect"], "method": "Every value is calculated by DFT, and not measured, in our plane-wave PAW DFT code. Each is under its method's name: the screened hybrid HSE06; DD-r²SCAN, which is r²SCAN with a share of 1/ε∞ = 0.173 of unscreened exact exchange; the middle-range hybrid HISS; or plain r²SCAN, whose gap is too narrow. The cell has 216 sites, on r²SCAN's lattice, with a shifted 2×2×2 k-mesh and smooth cutoffs centred on 390 eV (HSE06, DD-r²SCAN, HISS and r²SCAN). Each charge's start came from a search of many sites, shapes and spins in r²SCAN and HSE06, on an earlier build. HSE06 relaxed those starts. To find two states that a downhill path joins, one charge's structure is then given the other charge and relaxed. Each method relaxed both states at those spins, and followed each along the line through the minima, with closed shells kept unpolarised. Lower electronic states were searched for at both minima's structures, and not at the other points. The points take a looser SCF tolerance than the default, which moved a test's energy by under 0.2 meV. Where the carrier leaves its orbital on the defect, the difference of the two curves is extended as a straight line. Levels have Kumagai and Oba's correction (Phys. Rev. B 89, 195205), and count from that method's own band edges. Cross-sections follow Alkauskas, Yan and Van de Walle (Phys. Rev. B 90, 075202), on each method's anharmonic curves. All take HSE06's electron–phonon coupling with the bands within 26 meV of the edge, uncorrected for the cell's charge, and a point charge's Sommerfeld factor at HSE06's harmonic mean mass. That analysis is by our own code. There is no spin–orbit coupling, dispersion term, vibrational entropy or narrowing of the gap by vibrations.", "lab_check": {"result": "This kind missed most of the marks that were set before it was compared with measurements. Only its levels passed. The figures are HSE06's, mostly for Si, Ge and GaN, and no gate oxide or silicon nitride was checked.", "levels": "Passed in HSE06 and DD-r²SCAN, and missed in the other two. 55 of 57 were found, and missed by 0.13 eV on average (10% of the gap), and by up to 0.67. DD-r²SCAN's missed by 0.13, HISS's by 0.18 and r²SCAN's by 0.28. Differences within a host missed by 0.14 eV, which is 90% of their mean size, though those over 0.2 eV had the right sign in 93% of pairs. The only three in oxides (Ga₂O₃ and ZnO) were all about 0.4 eV too shallow (34 to 71% of their depth). HSE06's gaps of GaN and AlN are 8% too narrow, and the other hybrids' 5 to 16% too wide. Oxides' gaps may be further off.", "relaxation_energies": "Missed. 20 were too large by 0.17 eV on average (53% of the measured mean), as an offset and not a factor, and the other hybrids' were larger still. In GaN about 0.07 eV of that comes from how the measured ones are defined. Changes within a host were good to 28%, and those over 0.1 eV had the right sign in 96% of pairs. Ten phonon energies were 37% too low, largely as they leave out the ions beyond the cell.", "light": "Missed. All 16 energies were too low, by 0.45 eV on average (17%; DD-r²SCAN's missed by 12% and HISS's by 11%) and by up to 1.3 in ZnO, though changes over 0.2 eV within a host all had the right sign. Ten widths in GaN were within 11% on average, but their order was unreliable.", "cross_sections": "Missed badly. 30 of 44 got a value. The 16 that release under three times their relaxation energy were off by a median factor of 10, and by up to 10⁵. The other 14 were off by a median factor of about 6,000, and by up to 10¹⁰ or more, nearly all too low, as were all 7 at attractive centres.", "barriers": "Missed. The cross-sections' own had a value for only 11, which missed by 0.02 eV on average, or as much as their size. Of the 16 classical barriers on the curves, 8 were under 0.1 eV, and the rest were 0.12 to 2.3 eV. So a high barrier or a small cross-section here doesn't show that the real capture is slow."}, "known_error": "A random sample, of 69 levels of 25 defects, was repeated in HSE06 in a cell about twice as large, at one k-point. In gaps over 2 eV the levels moved by 0.3% of the gap on average, the relaxation energies by 1.5% of their mean and the barriers by 5% of theirs. In narrower gaps those were 1.3%, 7% and 27%, the last mostly in a few cases. Cross-sections typically moved under twofold, but at worst by over 10⁵ (in Ge). By the later, fuller set of those repeats, about one in nine distances between the minima, and one in seven Huang–Rhys factors, moved by 10% or more. Searching 26 crossings in all coordinates changed their barriers by about 20% of their mean, and lowered 5 by over 0.1 eV. In a small cell, VASP's HSE06 repeated 172 sums of the two relaxation energies to 0.3% of their mean in the wider gaps, and to 0.5% in the narrower. In one more it ended in another electronic state, and was 55% higher. A barrier that rests on an extended curve is rough. Searching 61 defects again, with three times the random moves, found a lower state at 7 of their 183 stable charges (4%).", "definitions": "Q is the mass-weighted distance along the straight line from the higher charge's minimum (x = 0) to the lower's (x = 1). A charge's relaxation energy is its energy at the other's structure above its own minimum. Its phonon energy is from the cell's curvature along Q about that minimum, and its Huang–Rhys factor counts the phonons in its relaxation. A barrier on the curves is the least classical energy at which the two states meet, with the carrier at its band's edge. Tunnelling or a crossing off the line can make a real activation energy far lower, and a repulsive centre's field adds to it. Marcus's is (released − λ)²/4λ, for the mean relaxation energy λ, where the two are within twofold. A capture is inverted if it releases more than the final charge's relaxation energy. Light's energies are vertical ones, between the level and that band's edge. They're given where they lie in the gap and both charges keep the carrier on the defect, and don't show that it glows. A width is at half height, for a Gaussian. It takes one vibration along the line for all those in the cell, and so is narrower than they would give wherever soft and stiff ones both take part. A cross-section is for direct capture by many phonons alone, into one final structure, and is the coefficient over √(3kT/m), with the density-of-states mass. It leaves out capture through excited or hydrogen-like states, other vibrations, Auger capture and light, so a real one can be far larger. The carrier is taken to be in its band, though many oxides trap holes by themselves. A host's atom between the sites, with an empty site beside it, has sometimes just swung aside by about 1 Å, with its bonds whole. A small v is a vacancy.", "notes_with_values_in_HSE06_unless_they_name_another_method": ["Some of these results are doubtful; see the notes after them."], "band_gap_eV": {"HSE06": 5.29, "DD-r²SCAN": 5.59, "HISS": 6.02, "r²SCAN": 4.36}, "level_above_valence_band_eV": {"HSE06": 0.53, "DD-r²SCAN": 0.65, "HISS": 0.69, "r²SCAN": 0.23}, "distance_between_the_minima_u½Å": {"HSE06": 0.72, "DD-r²SCAN": 0.72, "HISS": 0.82, "r²SCAN": 0.59}, "longest_move_of_an_atom_Å": {"HSE06": 0.1, "DD-r²SCAN": 0.1, "HISS": 0.12, "r²SCAN": 0.08}, "states": [{"charge": 1, "net_spin_μB": 1, "structure_in_HSE06": "One Al lies 0.44 Å from a 4-fold site of C, with 6 C at 1.86 to 2.29 Å and 1 Al at 2.18 Å. One Al lies between the sites, with 9 C at 1.78 to 2.13 Å and 1 Al at 2.18 Å. A 4-fold site of C is empty, 1.10 Å from the Al and 1.08 Å from the Al. Those two atoms are 2.18 Å apart.", "relaxation_energy_eV": {"HSE06": 0.23, "DD-r²SCAN": 0.24, "HISS": 0.32, "r²SCAN": 0.1}, "phonon_energy_meV": {"HSE06": 62, "DD-r²SCAN": 63, "HISS": 63, "r²SCAN": 56}, "Huang_Rhys_factor": {"HSE06": 3.8, "DD-r²SCAN": 3.9, "HISS": 5.1, "r²SCAN": 1.7}}, {"charge": 0, "net_spin_μB": 0, "structure_in_HSE06": "One Al lies 0.35 Å from a 4-fold site of C, with 6 C at 1.84 to 2.35 Å and 1 Al at 2.21 Å. One Al lies between the sites, with 9 C at 1.77 to 2.16 Å and 1 Al at 2.21 Å. A 4-fold site of C is empty, 1.20 Å from the Al and 1.02 Å from the Al. Those two atoms are 2.21 Å apart.", "relaxation_energy_eV": {"HSE06": 0.29, "DD-r²SCAN": 0.31, "HISS": 0.4, "r²SCAN": 0.2}, "phonon_energy_meV": {"HSE06": 70, "DD-r²SCAN": 73, "HISS": 73, "r²SCAN": 71}, "Huang_Rhys_factor": {"HSE06": 4.1, "DD-r²SCAN": 4.3, "HISS": 5.5, "r²SCAN": 2.8}}], "electron_capture": {"reaction": "Al_C–Al_C(+1) + e⁻ → Al_C–Al_C(0)", "centre": "attractive", "energy_released_eV": {"HSE06": 4.77, "DD-r²SCAN": 4.94, "HISS": 5.33, "r²SCAN": 4.13}, "barrier_on_the_curves_eV": {"HSE06": "over 2.5", "DD-r²SCAN": "over 2.5", "HISS": "over 2.5", "r²SCAN": "over 2.5"}, "Marcus's_barrier_eV": {"HSE06": "over 2.5", "DD-r²SCAN": "over 2.5", "HISS": "over 2.5"}, "emitted_light_eV": {"HSE06": 4.48, "DD-r²SCAN": 4.63, "HISS": 4.92, "r²SCAN": 3.93}, "its_width_at_0_K_eV": {"HSE06": 0.34, "DD-r²SCAN": 0.36, "HISS": 0.4, "r²SCAN": 0.31}, "absorbed_light_that_frees_the_carrier_eV": {"HSE06": 5.0, "DD-r²SCAN": 5.18, "HISS": 5.65, "r²SCAN": 4.23}, "doubts_on_the_cross_section": "In HSE06 the capture releases over three times its relaxation energy, where one vibration gives far too little, and other routes usually take over. An attractive centre often captures much faster through its hydrogen-like states.", "direct_multiphonon_cross_section_at_300_K_cm²": {"HSE06": "under 1e-24", "DD-r²SCAN": "under 1e-24", "HISS": "under 1e-24", "r²SCAN": "under 1e-24"}, "in_HSE06": {"coupling_eV_per_u½Å": 0.025, "coupling_taken_at": "Al_C–Al_C(+1)", "Sommerfeld_factor_at_300_K": 17.0}}, "hole_capture": {"reaction": "Al_C–Al_C(0) + h⁺ → Al_C–Al_C(+1)", "centre": "neutral", "energy_released_eV": {"HSE06": 0.53, "DD-r²SCAN": 0.65, "HISS": 0.69, "r²SCAN": 0.23}, "barrier_rests_on_an_extended_curve_in": "HSE06, DD-r²SCAN, HISS and r²SCAN", "Marcus's_barrier_eV": {"HSE06": 0.07, "DD-r²SCAN": 0.12, "HISS": 0.08}, "emitted_light_eV": {"HSE06": 0.29, "DD-r²SCAN": 0.41, "HISS": 0.37, "r²SCAN": 0.13}, "its_width_at_0_K_eV": {"DD-r²SCAN": 0.27}, "absorbed_light_that_frees_the_carrier_eV": {"HSE06": 0.82, "DD-r²SCAN": 0.96, "HISS": 1.09, "r²SCAN": 0.43}, "direct_multiphonon_cross_section_at_300_K_cm²": {"HSE06": 8.8e-15, "DD-r²SCAN": 2e-15, "HISS": 5.2e-15, "r²SCAN": 2e-14}, "its_range_among_the_hybrids_in_decades": 0.6, "in_HSE06": {"coupling_eV_per_u½Å": 0.17, "coupling_taken_at": "Al_C–Al_C(+1)", "Sommerfeld_factor_at_300_K": 1.0, "coefficient_at_300_K_cm³_per_s": 1.3e-07, "cross_section_cm²": {"150 K": 1.1e-14, "450 K": 8.6e-15}, "its_activation_energy_near_300_K_eV": 0.0}}, "agreement_between_methods": {"the_level_lies": {"in the gap's lower half": "HSE06, DD-r²SCAN, HISS and r²SCAN"}, "the_lower_barrier_on_the_curves_is": {"the hole's": "HSE06, DD-r²SCAN, HISS and r²SCAN"}, "the_electron's_capture_is": {"inverted": "HSE06, DD-r²SCAN, HISS and r²SCAN"}, "the_hole's_capture_is": {"inverted": "HSE06, DD-r²SCAN, HISS and r²SCAN"}, "range_of_λ_among_the_hybrids_as_percent_of_its_mean": 33}, "atoms_in_HSE06": {"orbital_that_takes_the_carrier": "By Löwdin's projections at x = 0.5 and one k-point, which can make like atoms differ, it has 33% on C9 (mostly p), 7% on C8 (mostly p), 7% on C6 (mostly p) and 6% on Al1 (mostly p), and 12% on the half of the atoms that is furthest from the defect.", "bonds_and_near_distances_that_change_most_Å_from_+1_to_0": ["C9–Al1 1.956 → 1.841", "C1–Al1 2.244 → 2.351", "C2–Al1 2.292 → 2.351", "C3–Al1 2.292 → 2.351", "C10–Al2 2.121 → 2.161", "C11–Al2 2.127 → 2.161"], "columns": "atom | place at x = 0, in Å from the defect's middle | move to x = 1, in Å | moments at x = 0 and 1, in μB", "nearest_atoms": ["Al1 | -0.62 0.62 -0.66 | -0.07 0.07 -0.02 | 0.08 0.00", "Al2 | 0.62 -0.62 0.64 | -0.03 0.03 -0.04 | 0.01 0.00", "C1 | 0.94 -0.94 -1.09 | 0.01 -0.01 -0.01 | 0.02 0.00", "C2 | -1.10 -0.94 0.95 | -0.01 0.00 0.01 | 0.01 0.00", "C3 | 0.94 1.10 0.95 | 0.00 0.01 0.01 | 0.01 0.00", "C4 | 1.84 0.08 1.86 | -0.01 0.00 -0.01 | 0.00 0.00", "C5 | -0.08 -1.84 1.85 | 0.00 0.01 -0.01 | 0.00 0.00", "C6 | -1.87 -0.12 -1.82 | 0.02 -0.02 -0.02 | 0.06 0.00", "C7 | 1.84 -1.84 -0.06 | 0.00 0.00 0.00 | 0.00 0.00", "C8 | 0.12 1.87 -1.82 | 0.02 -0.02 -0.02 | 0.06 0.00", "C9 | -1.88 1.88 0.14 | 0.03 -0.03 0.01 | 0.31 0.00", "C10 | 0.88 -0.88 2.73 | 0.00 0.00 -0.01 | 0.00 0.00", "C11 | 2.72 -0.88 0.89 | -0.01 0.00 0.00 | 0.00 0.00"]}, "curves_in_HSE06": {"columns": "x | Q in u½Å | the cell's energy in eV above its own minimum, of Al_C–Al_C(+1) | of Al_C–Al_C(0). Brackets mark a point that the curve leaves out, as one charge's electrons are changing their state there or before it, and a dash one that wasn't obtained.", "points": ["-3.29 | -2.36 | 2.608 | 4.778", "-2.43 | -1.74 | 1.404 | 3.112", "-1.60 | -1.15 | 0.602 | 1.832", "-0.77 | -0.56 | 0.141 | 0.884", "0.00 | 0.00 | 0.000 | 0.290", "0.25 | 0.18 | 0.015 | 0.165", "0.50 | 0.36 | 0.058 | 0.074", "0.75 | 0.54 | 0.131 | 0.019", "1.00 | 0.72 | (0.231) | 0.000", "1.68 | 1.21 | (0.425) | 0.148", "2.37 | 1.70 | – | 0.614", "3.04 | 2.18 | – | 1.415", "3.72 | 2.67 | – | 2.615"]}, "host_crystal": {"primitive_cell_Å": ["0.0000 1.7799 -1.7799", "-1.7799 -1.7799 0.0000", "0.0000 1.7799 1.7799"], "supercell_matrix": [[-3, 0, 3], [-3, 0, -3], [-3, -6, -3]], "nearest_image_Å": 10.7, "means_over_directions_in_r²SCAN": {"optical_permittivity": 5.78, "static_permittivity": 5.78}, "masses_of_one_band_and_valley_in_HSE06": {"electron": {"density_of_states": 0.48, "harmonic_mean": 0.37}, "hole": {"density_of_states": 0.61, "harmonic_mean": 0.33}}}, "notes_on_the_results": {"notes_with_values_in_HSE06_unless_they_name_another_method": ["In Al_C–Al_C(+1), Al has left its site.", "In Al_C–Al_C(0), Al has left its site.", "In HSE06 the carrier changes its orbital on the defect between the minima. The curves keep to one orbital, so barriers beyond that change are less sure."]}, "run_times": ["HSE06 relaxation and search for lower electronic states in our DFT code, 3 runs (216 atoms): 19 to 29 s each on one H100.", "HSE06 in our DFT code: both charges' relaxations, the points of both curves, and the searches for lower electronic states (216 atoms): 257 s on one H100.", "HSE06 relaxation of the perfect supercell, and band edges in the primitive cell, in our DFT code (216 atoms): 9 s on one H200.", "HSE06 electron–phonon couplings with the band edges in our DFT code (216 atoms): 108 s on one H100.", "DD-r²SCAN in our DFT code: both charges' relaxations, the points of both curves, and the searches for lower electronic states (216 atoms): 220 s on one H100.", "DD-r²SCAN relaxation of the perfect supercell, and band edges in the primitive cell, in our DFT code (216 atoms): 15 s on one H200.", "HISS in our DFT code: both charges' relaxations, the points of both curves, and the searches for lower electronic states (216 atoms): 244 s on one H100.", "HISS relaxation of the perfect supercell, and band edges in the primitive cell, in our DFT code (216 atoms): 27 s on one H200.", "r²SCAN in our DFT code: both charges' relaxations, the points of both curves, and the searches for lower electronic states (216 atoms): 1,005 s on 32 vCPUs (AMD EPYC 9755).", "r²SCAN relaxation of the perfect supercell, and band edges in the primitive cell, in our DFT code (216 atoms): 27 s on 32 vCPUs (Intel Xeon)."]}